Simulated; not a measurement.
{"formula": "Cu2BeSnS4", "space_group": "I-42m", "property": "orbital make-up of the electronic states", "method": {"name": "r²SCAN, with Löwdin's projections of the states", "program": "our DFT code", "known_error": "In our tests on 61 crystals, our DFT code and VASP agreed within 0.05 eV on a centre and 1 point on a share nine times in ten, but another choice of orbitals often changes a share by 10 to 60% of itself, and typically moves a centre by 0.1 eV, or by 0.3 for an early metal's d and 0.7 for a metal's p."}, "notes": ["Our DFT code projects the states on free atoms' orbitals, made orthogonal by Löwdin's method, and our own script averages over energy, so counts and shares are approximate.", "A shell's centre is the mean energy of the middle 80% of its filled states, over all its element's atoms, and its marks are the means around their 10% and 90% points. Its count includes its share of the bonds, so a formally empty shell has one too.", "Energies are from the valence-band top, and states are counted down to −12 eV, or −17 for Sn 5s, Sn 5p and S 3p. A shell may have gaps between its marks, so its centre is a mean and needn't be a level. Weight in a distant band can pull a mark far out, and the centre too.", "The shares of the highest filled and the lowest empty state are means over any states that are degenerate with them. Those within 0.3 eV can differ, since a flatter band nearby can outweigh that state.", "The rest of the states lies in shells that aren't named, such as most elements' outer s, or in no orbital, as between the atoms. Most metals' empty p shells aren't projected on, so their neighbours' counts and shares take in part of that weight.", "These states are calculated without spin–orbit coupling, which would split Sn 5p.", "The remaining notes are on the crystal's structure and ground state.", "The ground state's two gaps alone don't show whether spin–orbit coupling has inverted the bands.", "r²SCAN puts Cu's and Ag's filled d levels too high, so such a compound's gap is typically 0.6 to 1.1 eV too narrow, and can close."], "structure": {"cell": {"a": 5.23, "c": 10.708}, "sites": [["Cu", "4d", 0, 0.5, 0.25], ["Be", "2a", 0, 0, 0], ["Sn", "2b", 0, 0, 0.5], ["S", "8i", 0.2243, 0.2243, 0.1255]], "relaxed_in": "r²SCAN", "starting_structure": "a calculated one, made by putting other elements into a structure from the Materials Project or the Crystallography Open Database and relaxing it with the learned potential PET-OMat"}, "values": {"filled_shells": {"Cu 3d": {"electrons_per_atom": 9.7, "centre_eV": -1.97, "lower_mark_eV": -4.1, "upper_mark_eV": -0.8}, "Sn 5s": {"electrons_per_atom": 1.2, "centre_eV": -9.03, "lower_mark_eV": -14.8, "upper_mark_eV": -4.5}, "Sn 5p": {"electrons_per_atom": 1.9, "centre_eV": null, "lower_mark_eV": null, "upper_mark_eV": -2.5}, "S 3p": {"electrons_per_atom": 4.7, "centre_eV": -4.36, "lower_mark_eV": -6.6, "upper_mark_eV": -1.2}}, "shares_within_0.3_eV_of_the_valence_band_top_percent": {"Cu 3d": 50, "S 3p": 47, "Sn 5p": 1, "the rest": 3}, "shares_within_0.3_eV_of_the_conduction_band_bottom_percent": {"S 3p": 40, "Sn 5s": 32, "Cu 3d": 6, "the rest": 21}, "shares_of_the_highest_filled_state_percent": {"S 3p": 51, "Cu 3d": 48, "the rest": 1}, "shares_of_the_lowest_empty_state_percent": {"S 3p": 36, "Sn 5s": 29, "Cu 3d": 5, "the rest": 29}}, "ground_state": {"method": "r²SCAN", "program": "our DFT code", "energy_above_hull_meV_per_atom": 26, "magnetic_order": "none"}, "notes_on_the_results": {"notes": ["Part of Sn 5p lies far down, among the s bands, which pull its lower mark down to −14.2 eV, and can pull its centre too, which comes out at −6.61 eV, so neither is given as a value."]}, "run_times": {"this_property": ["Our DFT code, r²SCAN single point with density of states (8 atoms, 6×6×6 k-mesh, 12×12×12 k-mesh for the density of states): 19 s on 16 vCPUs (Intel Xeon)."]}}